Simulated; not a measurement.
{"material": "amorphous SiO₂/largely crystalline HfO₂ with an oxide layer of 75% Mg and 25% B", "family": "dipole layers between amorphous silica and largely crystalline hafnia", "design": {"dopant": "Mg", "codopant": "B", "share": 25}, "added_cations_1e14_per_cm2": {"B": 1.81, "Mg": 5.44}, "method": "Learned potentials made this structure. NEP89 quenched the two films, and PET-MAD relaxed them, and then, with every mass set to 25 u, melted the middle of the stack at 5000 K, held it at 3200 K for 4.5 ps, cooled it to 1400 K in 9 ps and then to 100 K, and relaxed it. r²SCAN at 500 eV (PAW, Γ point, dipole correction) then relaxed it for up to 12 steps, towards 0.12 eV/Å. Atoms tagged 0 stayed where the potentials put them, and those tagged 2 moved as one body. The undoped stacks' and crystalline oxides' values were calculated beforehand in the DFT code, with the same PAW files. A threshold shift is the vacuum step of a blank, which is the same stack with a layer of HfO₂, less this stack's.", "check_against_measurements": "This method missed its check: for six elements, differences between mean shifts were 0.32 V off, where 0.25 was allowed and predicting no change gives 0.44. That supports a large change's direction, and not its size. The other quantities are unchecked.", "limits": "There is no silicon channel, gate metal or fixed charge, and the layer was put at the interface by hand. The potentials have no explicit long-range electrostatics. PET-MAD's energies favour large dipoles more than r²SCAN's do, so it probably exaggerates differences between layers. The slab's free faces can set its gap. The melt's height is fixed by an assumed volume for each oxide, which the added thickness mostly repeats.", "note": "This is one small glass. Its step scatters from glass to glass by 0.6 to 1.2 V, depending on the layer, so only the mean of many is a prediction. A state's shares are as the DFT code divides it among the atoms, and another division would give other shares.", "zero_of_the_shifts": "The blank only adds HfO₂ to HfO₂, which should shift nothing, yet its vacuum step lies 0.26 ± 0.05 V from that of the stack with no layer, for an unknown cause. So the zero of these shifts is unsure by about that much, and those from the blank were mostly more negative than the measured ones. This layer's mean shift is negative from the blank and positive from the stack with no layer, so the calculation doesn't show which way it moves a threshold.", "threshold_shift_of_all_cells_V": {"mean": -0.248, "standard_error": 0.075, "cells": 127, "mean_from_the_stack_with_no_layer": 0.017}, "r2SCAN": {"vacuum_step_hafnia_less_silica_eV": -1.301, "slab_gap_eV": 3.939, "highest_filled_state_shares": {"O": 0.95, "Si": 0.0, "Hf": 0.04, "B": 0.0, "Mg": 0.01}, "lowest_empty_state_shares": {"O": 0.42, "Si": 0.0, "Hf": 0.57, "B": 0.0, "Mg": 0.01}, "threshold_shift_V": 0.274, "largest_force_left_eV_per_angstrom": 0.089, "dopants": {"B": {"effective_coordination_number": 2.5, "oxygen_bond_angstrom": 1.31, "share_of_its_oxygens_on_Si": 0.6, "share_of_its_oxygens_on_Hf": 0.2}, "Mg": {"effective_coordination_number": 4.42, "oxygen_bond_angstrom": 2.054, "share_of_its_oxygens_on_Si": 0.36, "share_of_its_oxygens_on_Hf": 0.86}}, "Si_O_Si_bridges": 41, "oxygens_on_one_Si": 14, "O_O_bonds": 0}, "structure_from_the_learned_potentials": {"cell_angstrom": [10.5, 10.5, 28.0], "elements": "O Si O Si O O O O O O Si O Si O O O O Si O Si O O O Si O O Si O O O O Si Si Si O O Si O Si O O O O O O O Si Si Si O Si O Si Si O Si O O O O Si O Si Si O O O O O O Si O O Hf O O O O O O O Hf O O Hf O O Hf Hf Hf Hf O O O O O Hf O O O O O Hf O Hf Hf Hf O Hf O Hf Hf O O O Hf O Hf Hf O O O O Hf O O O O O O Hf O O Hf O O Hf O O Hf Hf O O O O B Mg O Mg Mg Mg O B O O Mg O O Mg O O", "tags": "10001100010110110101101110011001111100011100111000100111100001000000010011211212221112221112221121211221212112211211211221221222211222112112221111111111111111111", "positions_angstrom": [[1.694, 3.906, 9.713], [8.499, 0.38, 6.338], [6.005, 5.307, 7.93], [9.253, 5.872, 6.873], [6.847, 5.69, 13.992], [7.186, 3.617, 9.493], [2.183, 1.842, 8.119], [8.112, 10.235, 7.781], [0.698, 2.908, 6.198], [6.453, 9.033, 9.446], [9.8, 2.844, 7.046], [10.224, 5.613, 10.138], [2.122, 2.338, 9.679], [5.594, 0.103, 7.312], [3.465, 2.027, 10.557], [8.771, 2.074, 10.9], [1.512, 9.627, 7.788], [6.455, 7.827, 10.571], [10.091, 1.973, 8.382], [9.191, 6.818, 9.758], [4.646, 4.131, 9.939], [7.318, 10.379, 5.326], [6.684, 1.058, 9.565], [4.498, 3.113, 11.23], [6.765, 8.259, 12.128], [7.854, 5.862, 6.041], [1.434, 7.113, 6.024], [9.248, 8.577, 14.547], [2.847, 8.472, 9.729], [1.994, 0.681, 5.758], [9.397, 4.352, 7.412], [10.295, 9.707, 13.844], [9.961, 1.38, 9.905], [2.765, 5.199, 15.403], [10.082, 0.742, 14.328], [4.986, 7.108, 10.506], [5.011, 2.874, 6.123], [5.503, 6.865, 5.823], [4.252, 7.87, 5.831], [7.64, 6.734, 10.246], [4.683, 6.894, 17.489], [0.932, 1.591, 10.514], [9.069, 6.907, 8.137], [4.816, 9.271, 5.115], [9.638, 10.308, 9.963], [3.308, 8.041, 12.296], [0.452, 4.524, 13.715], [2.5, 8.381, 8.179], [2.096, 2.129, 6.514], [8.59, 2.023, 6.316], [3.415, 7.414, 10.835], [5.71, 4.23, 5.542], [5.738, 3.947, 8.807], [1.182, 5.107, 10.675], [7.638, 6.802, 16.013], [7.214, 2.299, 10.41], [2.394, 6.165, 10.691], [1.685, 7.072, 7.643], [0.053, 6.23, 5.905], [9.991, 10.393, 6.032], [1.025, 9.971, 6.257], [4.141, 3.786, 12.59], [6.66, 10.376, 8.494], [6.28, 5.552, 6.329], [3.852, 8.416, 7.298], [5.303, 1.534, 5.241], [3.381, 3.003, 6.089], [5.571, 2.79, 7.668], [1.128, 8.597, 5.429], [0.937, 4.587, 12.193], [5.718, 0.02, 5.689], [2.946, 6.941, 5.338], [1.529, 1.053, 16.571], [5.349, 9.711, 17.005], [6.373, 9.228, 21.065], [2.401, 6.731, 14.913], [2.005, 7.926, 18.478], [6.37, 3.982, 21.066], [0.138, 2.784, 18.117], [8.123, 3.655, 22.877], [8.123, 8.907, 22.878], [4.621, 5.096, 21.36], [4.034, 10.14, 18.492], [0.913, 10.29, 19.184], [9.514, 1.268, 18.685], [9.871, 9.23, 21.062], [1.129, 1.213, 22.825], [8.121, 10.344, 21.352], [9.768, 4.798, 18.315], [2.243, 9.975, 17.592], [7.062, 7.766, 14.042], [9.875, 1.255, 20.871], [4.623, 1.213, 22.824], [2.869, 3.983, 21.067], [5.15, 7.544, 14.709], [8.04, 5.023, 19.276], [4.623, 10.343, 21.353], [6.35, 4.23, 17.049], [1.12, 3.653, 22.885], [9.022, 1.259, 16.622], [9.294, 4.065, 16.494], [6.372, 6.506, 20.875], [2.871, 7.759, 22.457], [9.473, 6.863, 17.948], [2.871, 2.506, 22.452], [0.12, 2.247, 15.922], [9.872, 2.509, 22.453], [4.324, 4.824, 15.11], [8.392, 8.567, 16.803], [1.117, 8.906, 22.879], [1.122, 5.094, 21.36], [0.016, 8.286, 18.908], [7.064, 0.547, 13.222], [2.874, 1.26, 20.865], [0.138, 8.809, 16.9], [2.945, 6.109, 18.633], [4.618, 3.653, 22.881], [5.717, 5.944, 16.088], [3.362, 8.49, 14.193], [9.875, 3.978, 21.066], [8.115, 1.216, 22.822], [1.082, 5.315, 19.223], [1.128, 6.466, 22.829], [1.12, 10.346, 21.352], [8.918, 9.719, 18.652], [2.876, 6.509, 20.872], [2.87, 9.234, 21.07], [9.871, 6.505, 20.875], [8.124, 6.465, 22.83], [9.942, 3.274, 14.0], [7.265, 2.446, 16.562], [6.37, 1.256, 20.866], [4.623, 8.903, 22.878], [6.373, 7.757, 22.457], [10.194, 5.839, 14.281], [6.696, 8.549, 18.022], [9.872, 7.762, 22.454], [4.718, 5.182, 19.305], [1.274, 9.073, 14.172], [6.37, 2.508, 22.45], [8.124, 5.095, 21.357], [4.622, 6.463, 22.834], [3.525, 9.376, 16.068], [5.911, 1.073, 16.728], [4.755, 10.125, 13.65], [9.829, 9.365, 10.934], [8.563, 1.833, 13.49], [6.96, 9.28, 15.549], [6.06, 6.971, 19.002], [6.439, 3.872, 19.032], [5.686, 4.043, 13.7], [2.476, 5.126, 16.983], [5.907, 0.104, 13.433], [9.858, 8.069, 10.539], [9.986, 9.728, 12.239], [0.474, 7.477, 15.182], [6.074, 2.547, 11.554], [7.825, 2.34, 18.647], [8.485, 4.875, 14.881], [7.289, 3.036, 14.615], [1.697, 4.12, 14.742]]}, "structure_after_r2SCAN": {"cell_angstrom": [10.5, 10.5, 28.0], "elements": "O Si O Si O O O O O O Si O Si O O O O Si O Si O O O Si O O Si O O O O Si Si Si O O Si O Si O O O O O O O Si Si Si O Si O Si Si O Si O O O O Si O Si Si O O O O O O Si O O Hf O O O O O O O Hf O O Hf O O Hf Hf Hf Hf O O O O O Hf O O O O O Hf O Hf Hf Hf O Hf O Hf Hf O O O Hf O Hf Hf O O O O Hf O O O O O O Hf O O Hf O O Hf O O Hf Hf O O O O B Mg O Mg Mg Mg O B O O Mg O O Mg O O", "tags": "10001100010110110101101110011001111100011100111000100111100001000000010011211212221112221112221121211221212112211211211221221222211222112112221111111111111111111", "positions_angstrom": [[1.692, 3.897, 9.682], [8.499, 0.38, 6.338], [6.005, 5.307, 7.93], [9.253, 5.872, 6.873], [6.711, 5.757, 13.859], [7.189, 3.6, 9.478], [2.183, 1.842, 8.119], [8.112, 10.235, 7.781], [0.698, 2.908, 6.198], [6.441, 9.002, 9.376], [9.8, 2.844, 7.046], [10.225, 5.618, 10.106], [2.112, 2.327, 9.669], [5.594, 0.103, 7.312], [3.472, 1.995, 10.502], [8.755, 2.047, 10.887], [1.512, 9.627, 7.788], [6.428, 7.816, 10.506], [10.091, 1.973, 8.382], [9.184, 6.818, 9.751], [4.648, 4.133, 9.938], [7.318, 10.379, 5.326], [6.656, 1.033, 9.586], [4.475, 3.082, 11.196], [6.701, 8.323, 12.031], [7.854, 5.862, 6.041], [1.434, 7.113, 6.024], [9.12, 8.646, 14.403], [2.846, 8.484, 9.723], [1.994, 0.681, 5.758], [9.397, 4.352, 7.412], [10.204, 9.769, 13.75], [9.96, 1.375, 9.895], [2.637, 5.262, 15.304], [10.009, 0.8, 14.23], [4.969, 7.082, 10.451], [5.011, 2.874, 6.123], [5.503, 6.865, 5.823], [4.252, 7.87, 5.831], [7.632, 6.724, 10.238], [4.582, 6.989, 17.357], [0.924, 1.592, 10.518], [9.069, 6.907, 8.137], [4.816, 9.271, 5.115], [9.652, 10.301, 9.872], [3.288, 8.032, 12.259], [0.342, 4.568, 13.613], [2.5, 8.381, 8.179], [2.096, 2.129, 6.514], [8.59, 2.023, 6.316], [3.41, 7.406, 10.803], [5.71, 4.23, 5.542], [5.738, 3.947, 8.807], [1.184, 5.108, 10.625], [7.48, 6.89, 15.867], [7.202, 2.286, 10.398], [2.399, 6.156, 10.637], [1.685, 7.072, 7.643], [0.053, 6.23, 5.905], [9.991, 10.393, 6.032], [1.025, 9.971, 6.257], [4.045, 3.717, 12.55], [6.66, 10.376, 8.494], [6.28, 5.552, 6.329], [3.852, 8.416, 7.298], [5.303, 1.534, 5.241], [3.381, 3.003, 6.089], [5.571, 2.79, 7.668], [1.128, 8.597, 5.429], [0.935, 4.597, 12.138], [5.718, 0.02, 5.689], [2.946, 6.941, 5.338], [1.456, 1.121, 16.43], [5.307, 9.804, 16.926], [6.159, 9.386, 20.88], [2.274, 6.789, 14.816], [1.896, 8.085, 18.286], [6.157, 4.14, 20.882], [0.083, 2.9, 17.921], [7.91, 3.814, 22.693], [7.909, 9.065, 22.694], [4.407, 5.254, 21.175], [3.98, 10.287, 18.44], [0.752, 10.432, 19.001], [9.477, 1.354, 18.5], [9.658, 9.388, 20.877], [0.916, 1.371, 22.64], [7.908, 10.502, 21.167], [9.527, 4.864, 18.201], [2.224, 10.102, 17.528], [6.95, 7.841, 13.941], [9.661, 1.413, 20.686], [4.41, 1.371, 22.64], [2.656, 4.141, 20.882], [5.031, 7.628, 14.606], [7.729, 5.285, 19.076], [4.41, 10.501, 21.168], [6.185, 4.309, 16.9], [0.906, 3.811, 22.7], [8.951, 1.389, 16.473], [9.092, 4.18, 16.374], [6.158, 6.664, 20.691], [2.658, 7.917, 22.272], [9.324, 6.925, 17.791], [2.658, 2.664, 22.267], [0.092, 2.345, 15.793], [9.659, 2.667, 22.268], [4.181, 4.903, 14.967], [8.288, 8.648, 16.652], [0.904, 9.064, 22.694], [0.908, 5.252, 21.175], [-0.108, 8.356, 18.704], [6.988, 0.558, 13.103], [2.661, 1.418, 20.68], [-0.033, 8.845, 16.72], [2.807, 6.23, 18.482], [4.404, 3.812, 22.696], [5.57, 6.028, 15.938], [3.262, 8.57, 14.127], [9.662, 4.136, 20.881], [7.901, 1.374, 22.638], [0.87, 5.5, 19.039], [0.914, 6.624, 22.644], [0.907, 10.504, 21.167], [8.812, 9.828, 18.44], [2.663, 6.667, 20.688], [2.657, 9.392, 20.885], [9.658, 6.663, 20.69], [7.91, 6.623, 22.646], [9.814, 3.338, 13.878], [7.214, 2.582, 16.453], [6.157, 1.414, 20.682], [4.41, 9.061, 22.694], [6.159, 7.915, 22.272], [10.076, 5.897, 14.123], [6.619, 8.617, 17.906], [9.659, 7.92, 22.27], [4.518, 5.247, 19.134], [1.173, 9.121, 14.076], [6.156, 2.666, 22.265], [7.91, 5.253, 21.173], [4.409, 6.621, 22.65], [3.47, 9.485, 16.0], [5.905, 1.164, 16.714], [4.647, 10.211, 13.532], [9.81, 9.382, 10.868], [8.468, 1.857, 13.413], [6.827, 9.385, 15.424], [6.114, 6.916, 18.776], [6.236, 3.934, 18.878], [5.586, 4.088, 13.62], [2.374, 5.18, 16.881], [5.812, 0.162, 13.317], [9.842, 8.072, 10.529], [9.928, 9.811, 12.148], [0.348, 7.518, 15.04], [6.058, 2.562, 11.529], [7.849, 2.589, 18.524], [8.357, 4.937, 14.705], [7.187, 3.086, 14.486], [1.541, 4.164, 14.7]]}, "run_times": ["melt and quench of 2 cells with the learned potential PET-MAD, 64 runs (161 atoms): 2,740 to 5,607 s each on 4 vCPUs (AMD EPYC, Intel Xeon).", "r²SCAN relaxation, 128 runs (161 atoms): 110 to 922 s each on 16 vCPUs (AMD EPYC, Intel Xeon).", "HSE06 single point, 4 runs (161 atoms): 529 to 701 s each on 16 vCPUs (AMD EPYC, Intel Xeon)."]}